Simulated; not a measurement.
{"property": "binding of a point defect to a dislocation", "host": "InP", "host_structure": "zinc-blende", "dislocation": "30° Shockley partial", "burgers_vector": "1/6⟨112⟩, 2.41 Å long", "line": "⟨110⟩", "glide_plane": "{111}", "core": "P core", "form": "glide set, with its core atoms paired along the line", "defect": "interstitial Cu", "series": ["Interstitials at the 30° Shockley partial (P core) in InP, by defect", "Interstitial Cu at the dislocations of InP, by dislocation"], "definition": "The defect's energy in the perfect crystal less that at its best place found at the core, each over the same cell without it, so that a positive value means attraction. The defect is defined by the atoms added and removed, and may take any shape. The main value has the Fermi level at the middle of each method's own gap, and on each side the charge that HSE06 makes stable there, among those found. The cores' own bands keep their filling.", "cell": "A periodic cell of 576 atoms, 16.7 Å long along the line, has two straight dislocations of opposite sign, joined by a ribbon of intrinsic stacking fault. Each lies 20 Å from the nearest other, and the cell was strained to cancel its mean stress, except along the line. The two cores are chemically unlike, and can carry opposite charges, which shifts each one's electrostatic potential. One dislocation takes the defect.", "method": "Plane-wave PAW DFT in our DFT code, at 0 K, with no vibrations or spin–orbit coupling. Every run has a cutoff of 330 eV (the middle of its fade, and below the program's default for many elements) and Gaussian smearing of 0.01 eV. r²SCAN relaxed the structures, at its own lattice. The values in HSE06 and a dielectric-dependent r²SCAN hybrid (10.3% exact exchange, which is 1/ε∞ in r²SCAN) are single points on those. Each supercell's energy follows our DFT code's search for lower electronic states, magnetic ones included. The reference is a perfect supercell of 576 atoms with the same length along the line. Forces are under 0.02 eV/Å, at the k-point (¼, ¼, ¼). Charged cells have Kumagai and Oba's correction, with r²SCAN's static permittivity (a mean of 12.7), and the two cells are aligned by the potential at the atoms farthest from the cores. A charge counts only where our own test finds its carriers bound to the defect, and not spread through the cell or along a core. A carrier that only a hybrid's own relaxation would trap is missed.", "search": "At the core the learned potential PET-MAD made 96 relaxations, from unlike hollows and other places and from random leaps. At each charge of the main search another learned potential relaxed 76 starts. In 104 more in all, the interstitial had changed places with a near atom. DFT relaxed 19 structures: the lowest of those, and at other charges its own lowest and some with a bond opened, and some for their likeness to the crystal's best. The perfect crystal was searched likewise, with 6 in DFT.", "known_errors": "This kind of calculation missed its small check against measurements. In Si, r²SCAN binds neutral O 44% and neutral B 90% more strongly than measured, and neutral Au 53% more weakly, though measurements average over sites. A weaker check of sites, mostly against images of nitride alloys, passed with 9 of 10: in eight cases in GaN, AlN and diamond (four from one experiment) r²SCAN puts the solute on the observed side of the core, as its size alone would, and in GaN it picks the dislocation that gathers more Al, but not the one that gathers more Mg. Binding energies in other hosts, and the charge levels, are unchecked. In 15 repeats, a cell with 1.8 times the atoms changed r²SCAN's binding by 0.025 eV (3%) on average, and by up to 0.08 eV (20%) for a charged dopant in GaAs. In 5, a longer line changed it by 0.016 eV (1%) on average. In 29 random cases, two searches from different seeds, one twice as wide and neither with exchanges of atoms, gave main values within 0.05 eV in 25. For a vacancy and an interstitial in SiC they differed by 0.6 and 0.7 eV (19 and 66%). In 6 cases the energy at some charge differed by over 0.1 eV, so the other charges and the levels are less sure. On 67 bindings in 14 semiconductors, r²SCAN in VASP differed by 0.024 eV (2%) on average, and at most by 0.18 eV (43%), for Cu in InP. That leaves out five in which VASP ended in another spin state, and those in which it gave no value. In 58 tests of r²SCAN, PBEsol and RPBE on small cells, these settings gave forces within 0.5% of those at 600 eV with the default cores.", "doubts": ["A charged defect's binding here includes the electrostatic potential of a charged line, which depends on the distance to the other core, and in a real crystal on its screening."], "charge": {"at_the_core": -1, "in_the_perfect_crystal": 1}, "binding_energy_eV": {"r²SCAN": 0.82, "HSE06": 0.56, "dielectric-dependent r²SCAN hybrid": 0.8}, "agreement": "All find attraction. They span 0.26 eV, or 36% of their mean size.", "by_charge": {"+3": {"r²SCAN at the core": "changes the other dislocation's bonds, probably by passing carriers to it", "r²SCAN in the perfect crystal": "leaves holes in a band"}, "+1": {"r²SCAN at the core": "3 P + 3 In at 2.33–2.86 Å, 0.0 μB", "r²SCAN in the perfect crystal": "3 P + 3 In at 2.38–2.76 Å, 0.0 μB", "binding_eV": {"r²SCAN": 0.15, "HSE06": 0.11}}, "0": {"r²SCAN at the core": "3 P + 3 In at 2.32–2.78 Å, 1.0 μB, and metastable, as freeing carriers to a band gains 0.75 eV", "r²SCAN in the perfect crystal": "leaves electrons in a band"}, "−1": {"r²SCAN at the core": "2 P + 1 In at 2.20–2.68 Å, 0.0 μB", "r²SCAN in the perfect crystal": "leaves electrons in a band"}}, "charge_levels": {"about": "Transitions between the charges that count, in eV above the perfect crystal's valence edge, so with no shallow, hydrogen-like ones. HSE06 has only the charges that r²SCAN makes stable in or near its gap, at the core or in the crystal. The core's are given only within the window in which the clean core stays neutral, as judged by the clean array's bands and by opening a bond to trap two carriers.", "r²SCAN": {"crystal's_gap": 1.03, "in_the_perfect_crystal": "none found", "window": [0.49, 0.99], "at_the_core": "none found", "binding_eV_with_the_Fermi_level_at_the_window's_ends": [0.77, 1.77]}, "HSE06": {"crystal's_gap": 1.36, "in_the_perfect_crystal": "none found", "window": [0.55, 1.29], "at_the_core": "none found", "binding_eV_with_the_Fermi_level_at_the_window's_ends": [0.31, 1.79]}}, "by_place": {"about": "r²SCAN's binding at each unlike place that it relaxed, with the charge +1 there and in the perfect crystal.", "columns": ["x from the core's middle (Å)", "y", "the clean site's volume (% over the crystal's)", "nearest atoms", "binding (eV)"], "rows": [[-0.4, 1.7, 3.1, "3 P + 3 In at 2.33–2.86 Å", 0.15], [-0.1, 1.6, 2.8, "3 P + 3 In at 2.31–2.80 Å", 0.11], [-2.8, 5.3, 1.1, "3 P + 3 In at 2.35–2.76 Å", 0.03], [-1.7, 5.3, 1.9, "3 P + 3 In at 2.33–2.89 Å", 0.0], [-1.1, -4.9, -1.9, "3 P + 3 In at 2.34–2.76 Å", -0.01], [-6.9, 9.1, 0.6, "4 P + 6 In at 2.50–3.07 Å", -0.01], [1.6, 6.3, 1.9, "3 P + 3 In at 2.37–2.81 Å", -0.03]]}, "structures_in_r²SCAN": {"about": "Of the main states. Atoms are given in Å from the guest, with z along the line, and at the core y normal to {111}. The crystal's nearest neighbours are 2.56 Å apart. An interstitial's clean site is the six nearest atoms of the clean cell. A Löwdin charge depends on its basis, and suits only a comparison of the two places.", "clean_core": {"period_ang": 8.35, "in_8.35_ang_of_line": {"rings_of_3_4_5_or_7_atoms": {"5": 3}, "atoms_without_their_four_usual_neighbours": {"P bonded to 3 In and 1 P": 2}}, "shortest_and_longest_bonds_ang": {"In–P": [2.51, 2.68], "P–P": [2.24, 2.24]}, "least_and_greatest_bond_angle_deg": [89, 127]}, "at_the_core": {"ang_from_the_core's_middle": 0.6, "side": "the extra half-plane's (compressed)", "clean_site's_Voronoi_volume_percent_over_the_crystal's": 0.7, "electron's_potential_energy_at_the_clean_site_over_the_far_atoms'_eV": -0.35, "nearest_atoms": "2 P + 1 In at 2.20–2.68 Å", "host_atoms_that_moved_over_0.3_bonds": 1, "Lowdin_charge_e": 0.68, "moment_added_to_the_cell_muB": 0.0, "charge_correction_eV": 0.06, "atoms": ["Cu 0.00 0.00 0.00", "P 0.00 0.02 2.20", "P -0.07 0.03 -2.21", "In -2.20 1.07 -1.11", "In 0.02 -2.45 -1.56", "In 2.23 1.03 -1.94", "In 2.27 1.05 2.28", "P 3.47 0.19 0.17", "P 1.21 -3.30 0.53", "P -3.42 0.22 0.98", "In 0.03 -2.45 2.66", "In -2.12 1.07 3.07", "P -1.81 3.59 -0.69", "P -2.38 -3.27 -1.30", "In 3.57 -2.36 0.34", "In -3.52 -2.34 0.82", "In 0.67 4.35 -0.35", "P 1.97 3.56 1.80"]}, "in_the_perfect_crystal": {"nearest_atoms": "3 P + 3 In at 2.38–2.76 Å", "host_atoms_that_moved_over_0.3_bonds": 0, "Lowdin_charge_e": 0.81, "moment_added_to_the_cell_muB": 0.0, "charge_correction_eV": 0.05, "atoms": ["Cu 0.00 0.00 0.00", "P 2.06 1.07 -0.55", "P -1.51 1.07 1.50", "P -0.32 -2.30 -0.55", "In 2.21 -1.56 -0.57", "In 0.94 2.03 1.63", "In -1.60 -1.56 1.63", "P -1.53 1.08 -2.64", "In 0.89 1.96 -2.68", "In -1.55 -1.49 -2.68", "In -2.77 1.95 -0.57", "P 2.11 1.08 3.66", "P -0.31 -2.35 3.66", "P 3.33 -2.35 1.56", "In 2.09 -1.48 3.63"]}}, "run_times": ["r²SCAN relaxation of the host alone in the dipole's cell, with a search for lower electronic states, in our DFT code (576 atoms): 53 s on one H100.", "a search of a defect's sites and shapes, with the learned potential PET-MAD, 2 runs (576 atoms): 261 to 332 s each on 16 vCPUs (AMD EPYC, Intel Xeon).", "r²SCAN relaxation of the defect in the dipole's cell, with a search for lower electronic states, in our DFT code, 19 runs (577 atoms): 70 to 433 s each on one H100.", "relaxations with a learned potential, and not DFT, 12 runs (577 atoms): 5 to 23 s each on one shared H100.", "r²SCAN relaxation of the host after the guest has left, in the dipole's cell, with a search for lower electronic states, in our DFT code (576 atoms): 81 s on one H100.", "HSE06 single point of the defect in the dipole's cell, with a search for lower electronic states, in our DFT code, 3 runs (577 atoms): 144 to 152 s each on one H100.", "HSE06 single point of the host alone in the dipole's cell, with a search for lower electronic states, in our DFT code (576 atoms): 116 s on one H100.", "r²SCAN relaxation of carriers that the clean core traps, in the dipole's cell, with a search for lower electronic states, in our DFT code, 2 runs (576 atoms): 64 to 370 s each on one H200.", "HSE06 single point of carriers that the clean core traps, in the dipole's cell, with a search for lower electronic states, in our DFT code (576 atoms): 123 s on one H100.", "dielectric-dependent r²SCAN hybrid single point of the defect in the dipole's cell, with a search for lower electronic states, in our DFT code (577 atoms): 182 s on one H100.", "dielectric-dependent r²SCAN hybrid single point of the host alone in the dipole's cell, with a search for lower electronic states, in our DFT code (576 atoms): 146 s on one H200.", "r²SCAN relaxation of the host alone in the perfect supercell, with a search for lower electronic states, in our DFT code (576 atoms): 46 s on one H100.", "r²SCAN relaxation of the defect in the perfect supercell, with a search for lower electronic states, in our DFT code, 6 runs (577 atoms): 62 to 76 s each on one H100.", "HSE06 single point of the defect in the perfect supercell, with a search for lower electronic states, in our DFT code (577 atoms): 143 s on one H100.", "HSE06 single point of the host alone in the perfect supercell, with a search for lower electronic states, in our DFT code (576 atoms): 111 s on one H200.", "dielectric-dependent r²SCAN hybrid single point of the defect in the perfect supercell, with a search for lower electronic states, in our DFT code (577 atoms): 180 s on one H100.", "dielectric-dependent r²SCAN hybrid single point of the host alone in the perfect supercell, with a search for lower electronic states, in our DFT code (576 atoms): 148 s on one H200."]}